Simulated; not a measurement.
{"formula": "La3Pd2Pt", "space_group": "Cmmm", "property": "Bader charges", "method": {"name": "r²SCAN, with Bader's analysis of the density", "program": "our DFT code", "known_error": "In our tests on over 100 crystals, our DFT code's and VASP's mean charges of an element differed by 0.01 e in the median, and by about 0.3 e at most, in perchlorates, where our DFT code's match a calculation with all the electrons."}, "notes": ["Sites are numbered by element in the order of the structure's list, and are given only where an element's atoms differ by 0.05 e or more.", "A Bader charge is not an oxidation state: in a salt it's usually smaller, and in an alloy it also counts how the atoms share the space.", "Our own script averages the atoms' charges, and gives any maximum of the density on a bond between two like atoms of a non-metal or metalloid to those atoms.", "Electrons between the atoms, as in an electride, count as an atom's unless the density has a maximum there.", "The values leave out spin–orbit coupling."], "structure": {"cell": {"a": 5.138, "b": 15.683, "c": 7.334}, "sites": [["La", "4k", 0, 0, 0.2479], ["La", "8n", 0, 0.3314, 0.2564], ["Pd", "2b", 0.5, 0, 0], ["Pd", "2c", 0.5, 0, 0.5], ["Pd", "4i", 0, 0.1736, 0], ["Pt", "4j", 0, 0.1555, 0.5]], "relaxed_in": "r²SCAN", "starting_structure": "a calculated one from the Alexandria database"}, "values": {"mean_charges_e": {"La": 1.43, "Pd": -1.31, "Pt": -1.68}, "charges_of_unlike_sites_e": {"Pd1": -1.4, "Pd2": -1.22, "Pd3": -1.31}, "mean_basin_volumes_Å3": {"La": 21.8, "Pd": 26.7, "Pt": 29.0}}, "ground_state": {"method": "r²SCAN", "program": "our DFT code", "energy_above_hull_meV_per_atom": 92, "magnetic_order": "none"}, "run_times": {"this_property": ["Our DFT code, r²SCAN single point with Bader charges (12 atoms, 320 k-points): 25 s on 16 vCPUs (Intel Xeon)."]}}